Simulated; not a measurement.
{"formula": "C16H10BrNO4", "space_group": "P-1", "property": "orbital make-up of the electronic states", "method": {"name": "r²SCAN+rVV10, with Löwdin's projections of the states", "program": "our DFT code", "known_error": "In our tests on 61 crystals, our DFT code and VASP agreed within 0.05 eV on a centre and 1 point on a share nine times in ten, but another choice of orbitals often changes a share by 10 to 60% of itself, and typically moves a centre by 0.1 eV, or by 0.3 for an early metal's d and 0.7 for a metal's p."}, "notes": ["Our DFT code projects the states on free atoms' orbitals, made orthogonal by Löwdin's method, and our own script averages over energy, so counts and shares are approximate.", "A shell's centre is the mean energy of the middle 80% of its filled states, over all its element's atoms, and its marks are the means around their 10% and 90% points. Its count includes its share of the bonds, so a formally empty shell has one too.", "What a shell has below the lowest energy that is counted, as in the 2s bands of N, O and F, is left out, so its count can be short.", "Energies are from the valence-band top, and states are counted down to −12 eV. A shell may have gaps between its marks, so its centre is a mean and needn't be a level. Weight in a distant band can pull a mark far out, and the centre too.", "The shares of the highest filled and the lowest empty state are means over any states that are degenerate with them. Those within 0.3 eV can differ, since a flatter band nearby can outweigh that state.", "The rest of the states lies in shells that aren't named, such as most elements' outer s, or in no orbital, as between the atoms.", "These states are calculated without spin–orbit coupling, which would split Br 4p.", "The remaining notes are on the crystal's structure and ground state.", "In a crystal of molecules, the gap in r²SCAN+rVV10 was typically 35 to 45% narrower than by G₀W₀ in our tests."], "values": {"filled_shells": {"C 2p": {"electrons_per_atom": 2.7, "centre_eV": -4.83, "lower_mark_eV": -9.4, "upper_mark_eV": -1.1}, "H 1s": {"electrons_per_atom": 0.7, "centre_eV": -5.64, "lower_mark_eV": -9.7, "upper_mark_eV": -3.1}, "O 2p": {"electrons_per_atom": 4.4, "centre_eV": -3.76, "lower_mark_eV": -8.2, "upper_mark_eV": -1.2}, "N 2p": {"electrons_per_atom": 1.8, "centre_eV": -8.0, "lower_mark_eV": -8.7, "upper_mark_eV": -6.7}, "Br 4p": {"electrons_per_atom": 5.0, "centre_eV": -2.12, "lower_mark_eV": -5.3, "upper_mark_eV": -0.7}}, "shares_within_0.3_eV_of_the_valence_band_top_percent": {"C 2p": 79, "Br 4p": 16, "O 2p": 4, "the rest": 1}, "shares_within_0.3_eV_of_the_conduction_band_bottom_percent": {"C 2p": 43, "O 2p": 35, "N 2p": 19, "the rest": 2}, "shares_of_the_highest_filled_state_percent": {"C 2p": 82, "Br 4p": 12, "O 2p": 5, "the rest": 1}, "shares_of_the_lowest_empty_state_percent": {"O 2p": 38, "C 2p": 37, "N 2p": 22, "the rest": 3}}, "structure": {"cell": {"a": 3.767, "b": 12.154, "c": 15.571, "alpha": 110.24, "beta": 94.63, "gamma": 91.64}, "sites": [["C", "2i", -0.0246, 0.4024, 0.2081], ["C", "2i", 0.0393, 0.7177, 0.8032], ["C", "2i", 0.1051, 0.1122, 0.7125], ["C", "2i", 0.0671, 0.1978, 0.1194], ["C", "2i", 0.1363, 0.5165, 0.711], ["C", "2i", 0.1062, 0.4324, 0.1361], ["C", "2i", 0.2357, 0.451, 0.6399], ["C", "2i", 0.1878, 0.2317, 0.0496], ["C", "2i", 0.2099, 0.3485, 0.0574], ["C", "2i", 0.3138, 0.3626, 0.4744], ["C", "2i", 0.3451, 0.9265, 0.662], ["C", "2i", 0.3447, 0.3596, 0.564], ["C", "2i", 0.4161, 0.8326, 0.4929], ["C", "2i", 0.4158, 0.2689, 0.4026], ["C", "2i", 0.4498, 0.8293, 0.5821], ["C", "2i", 0.4821, 0.2607, 0.5792], ["H", "2i", 0.0289, 0.8325, 0.3199], ["H", "2i", 0.0723, 0.9187, 0.2476], ["H", "2i", 0.0526, 0.1064, 0.1135], ["H", "2i", 0.1416, 0.7452, 0.7504], ["H", "2i", 0.2073, 0.4377, 0.4613], ["H", "2i", 0.336, 0.161, 0.758], ["H", "2i", 0.3087, 0.9081, 0.4805], ["H", "2i", 0.307, 0.3759, 0.0041], ["H", "2i", 0.3921, 0.2705, 0.3334], ["H", "2i", 0.4911, 0.7396, 0.3512], ["O", "2i", 0.0236, 0.6302, 0.2051], ["O", "2i", 0.2159, 0.0147, 0.6383], ["O", "2i", 0.3038, 0.5757, 0.0827], ["O", "2i", 0.3731, 0.9274, 0.7406], ["N", "2i", 0.1466, 0.5546, 0.1418], ["Br", "2i", 0.3201, 0.1177, 0.9418]], "relaxed_in": "r²SCAN+rVV10", "starting_structure": "a measured one from the Crystallography Open Database"}, "ground_state": {"method": "r²SCAN+rVV10", "program": "our DFT code", "energy_above_hull_meV_per_atom": 417, "magnetic_order": "none"}, "notes_on_the_results": {"notes": ["The remaining notes are on the crystal's structure and ground state.", "Its volume ends 7% smaller than in the measured structure from which it began. The calculation leaves out thermal and zero-point expansion."]}, "run_times": {"this_property": ["Our DFT code, r²SCAN+rVV10 single point with density of states (64 atoms, 63 k-points, 300-point k-mesh for the density of states): 2.8 min on 16 vCPUs (AMD EPYC)."]}}